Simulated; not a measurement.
{"title": "Later ligand exchange, on amorphous SiO₂ with 4.1 OH per nm²: first WCl₆ binds at O–H and loses Cl as HCl; and in this step the grafted group loses Cl as HCl to another O–H", "sort": "later ligand exchange", "process": "Steps of this sort occur in a precursor's half-cycle of atomic layer deposition. These molecules and this surface are one of many combinations that were calculated for comparison, and need not be a working process.", "equation": "O–H* + O–WCl₅* → (O)₂WCl₄* + HCl", "notation": "A star marks what is bound to the surface. The atoms before a grafted atom count the surface's hydrogens that its ligands have taken, and it may be bonded to more.", "surface": "amorphous SiO₂ with 4.1 OH per nm², carrying the product of O–H* + WCl₆ → O–WCl₅* + HCl. Its W atom is bonded to one O of the face's own", "molecules": ["WCl₆, tungsten hexachloride", "HCl, hydrogen chloride"], "series": [{"series": "on amorphous SiO₂ with 4.1 OH per nm²: first WL₆ binds at O–H and loses L as HL; and in this step the grafted group loses L as HL to another O–H", "what_changes": "the ligand L", "here": "Cl"}, {"series": "on amorphous SiO₂ with 4.1 OH per nm²: first a precursor of W binds at O–H and loses Cl as HCl; and in this step the grafted group loses Cl as HCl to another O–H", "what_changes": "the rest of the precursor", "here": "WCl₆"}], "method": {"slab": "The slab was cut from a glass that the learned potential PET-MAD-S 1.6 quenched from the melt, and that r²SCAN+rVV10 relaxed to zero stress. Its lower part is held, and the cut bonds there are capped with H or OH. That potential chose which silanols to condense, and annealed the top, and r²SCAN+rVV10 then chose among several forms. This is one patch of 1.5 nm² of one glass, whose sites differ from each other and from other patches'. It has strained small rings, and hollows about 5 Å deep. The first exchange was kept to silanols with another Si's within 3.2 Å, so that a second is in reach. For this record DFT relaxed all but the 34 held atoms of the slab's 106 (WSi₂₉H₁₁O₆₀Cl₅), in a periodic cell of 12.05 by 12.04 Å at 91° (1.45 nm²) that is 25 Å high.", "dft": "Plane-wave PAW DFT in our DFT code, with a cutoff of 540 eV (around which the plane waves fade out), the Γ point alone, Gaussian smearing of 0.01 eV and a dipole correction. Each gas is one molecule in a box, at the same cutoff. Structures were converged on r²SCAN+rVV10's own forces, to 0.03 eV/Å unless a doubt says otherwise, by our optimiser, in which a learned potential only chooses the next point. Each energy is then a single point with a search for lower electronic states, magnetic ones included. The values in HSE06-D3(BJ), rev-vdW-DF2, RPBE and ωB97M-V are such single points on r²SCAN+rVV10's structures, and not those methods' own minima or saddles. RPBE has no dispersion term, so can put a state that dispersion binds, as it does a large adsorbed molecule, far too high.", "search": "Paths were searched with the potential PET-MAD (PET-MAD-S 1.6, learned from r²SCAN without spin), with D3(BJ) added. From 3 choices of reacting atoms it relaxed 216 poses with the bonds half made, tried to climb from 28 of them to saddles, and drove the bonds from 20 other starts, and found 46 paths, repeats included. A second learned potential made 146 further searches for saddles. 9 of the lowest paths were then tried in DFT. The record gives one that runs downhill from the gas if there is one, and otherwise the lowest, preferring those without side reactions. Each saddle has a negative curvature in DFT, and was followed down on both sides. A lower path, or another reaction altogether, may exist.", "zero_point_terms": "They are harmonic, from the vibrations of 10 atoms at and around the reacting bonds, with all the others held. Each is for r²SCAN+rVV10's own states, and needn't suit a method whose value is between others.", "warnings": "The optimiser's points go through the program's interface for dynamics, which can warn of a trajectory's energy whenever the search jumps to an unrelated structure. A real change of electronic state at a given structure shows against its single point, and is then listed as a doubt."}, "known_errors": ["This sort of step missed our check against measurements. Against 4 measured apparent activation energies, of silanes with silica's OH and of water with Al–CH₃, with zero-point terms added, r²SCAN+rVV10 was off by 0.27 eV on average (31% of their mean size), and too low in 2. On the same structures the error was 0.26 eV (30%) in HSE06-D3(BJ), 0.28 eV (33%) in rev-vdW-DF2, 0.48 eV (56%) in RPBE. Of 5 differences over 0.3 eV between those cases, r²SCAN+rVV10 had the right sign in 3, and was off by 0.45 eV (55%) on average. One reference was measured in supercritical CO₂, and one is our slope through two measured rates. No barrier of a metal precursor, or on a nitride, was checked. As a rough test of energies, one molecule's ligand exchanges in r²SCAN+rVV10 released this share of a whole cycle's measured heat, which includes the film's condensation: 72% for Al₂O₃.", "In 97 random steps of this kind, searched with one potential, a second search with twice the tries found a path more than 0.1 eV lower, or one with no barrier, in 16, where barriers averaged 0.9 eV. Three slower ones hadn't ended, and neither search can find a mechanism that wasn't among its routes.", "On our structures, mostly of non-metals, VASP's single points repeated 133 of r²SCAN+rVV10's barriers to 0.008 eV on average (1% of their mean size), and 159 reaction energies to 0.012 eV (1%). A finer k-mesh moved such values by under 0.01 eV on average (under 1%), and by 0.17 eV at most.", "Energies are electronic ones, extrapolated to no smearing, with no zero-point, thermal or entropy terms and no spin–orbit coupling. They hold for this slab and coverage, and the slab's size wasn't varied for this case."], "doubts": ["Some of these results are doubtful; see the notes after them."], "reacting_bonds": {"site_and_mechanism": "at an OH bonded to one Si, with that group's own hydrogen", "bonds_to_form": ["H93–Cl103", "W101–O92"], "bonds_to_break": ["O92–H93"], "bonds_free_to_break_or_stay": ["W101–Cl103"]}, "outcome": "One saddle was found on the path.", "values": [{"quantity": "barrier", "definition": "The energy of the saddle less that of the surface before the step.", "eV": {"r²SCAN+rVV10": 1.86, "HSE06-D3(BJ)": 1.94, "rev-vdW-DF2": 1.75, "RPBE": 1.98, "ωB97M-V": 1.89}, "agreement": "The slab's 4 methods with dispersion span 0.19 eV, or 10% of r²SCAN+rVV10's value.", "zero_point_term_to_add_eV": {"r²SCAN+rVV10": -0.05}}, {"quantity": "reverse barrier", "definition": "The energy of the saddle less that of the path's end.", "eV": {"r²SCAN+rVV10": 1.35, "HSE06-D3(BJ)": 1.41, "rev-vdW-DF2": 1.26, "RPBE": 1.47, "ωB97M-V": 1.48}, "agreement": "The slab's 4 methods with dispersion span 0.22 eV, or 16% of r²SCAN+rVV10's value.", "zero_point_term_to_add_eV": {"r²SCAN+rVV10": 0.05}}, {"quantity": "reaction energy", "definition": "The energy of the products apart less that of the surface before the step. It's negative where the step releases energy. The surface after was relaxed from this path's end, and may not be in its lowest form.", "eV": {"r²SCAN+rVV10": 0.8, "HSE06-D3(BJ)": 0.83, "rev-vdW-DF2": 0.72, "RPBE": 0.46, "ωB97M-V": 0.69}, "agreement": "The slab's 4 methods with dispersion agree on the sign, and span 0.14 eV, or 18% of r²SCAN+rVV10's value. RPBE, without dispersion, has the same sign as r²SCAN+rVV10.", "zero_point_term_to_add_eV": {"r²SCAN+rVV10": -0.14}}, {"quantity": "reaction energy before anything leaves", "definition": "The energy of the path's end less that of the surface before the step.", "eV": {"r²SCAN+rVV10": 0.51, "HSE06-D3(BJ)": 0.53, "rev-vdW-DF2": 0.49, "RPBE": 0.51, "ωB97M-V": 0.4}, "agreement": "The slab's 4 methods with dispersion agree on the sign, and span 0.13 eV, or 25% of r²SCAN+rVV10's value. RPBE, without dispersion, has the same sign as r²SCAN+rVV10.", "zero_point_term_to_add_eV": {"r²SCAN+rVV10": -0.1}}, {"quantity": "desorption energy of what leaves", "definition": "The energy of the products apart less that of the path's end. It includes the surface's relaxation afterwards, and no barrier to it was searched for.", "eV": {"r²SCAN+rVV10": 0.29, "HSE06-D3(BJ)": 0.29, "rev-vdW-DF2": 0.24, "RPBE": -0.05, "ωB97M-V": 0.29}, "agreement": "The slab's 4 methods with dispersion agree on the sign, and span 0.05 eV, or 17% of r²SCAN+rVV10's value. RPBE, without dispersion, has the opposite sign to r²SCAN+rVV10.", "zero_point_term_to_add_eV": {"r²SCAN+rVV10": -0.04}}], "rate_constants": {"about": "log₁₀ of rates in s⁻¹ over one saddle at one site, by harmonic transition-state theory. Each takes its method's energies, and r²SCAN+rVV10's quantum vibrations of the atoms that the zero-point terms cover, with those under 50 cm⁻¹ raised to that. The spread is that of the methods with dispersion. It isn't the whole error, since tunnelling, other paths, anharmonic motion and the other atoms' entropy are left out. None is given where a barrier is too low for the theory, or from a molecule that the method binds by under 3kT. They haven't been checked against measurements, and aren't rates of growth or etching.", "tables": [{"of": "From the surface before the step over the saddle.", "rates": [{"celsius": 100, "log10_per_second": {"r²SCAN+rVV10": -12.3, "HSE06-D3(BJ)": -13.4, "rev-vdW-DF2": -10.8, "RPBE": -13.9, "ωB97M-V": -12.6}, "spread_in_decades": 2.6}, {"celsius": 200, "log10_per_second": {"r²SCAN+rVV10": -7.2, "HSE06-D3(BJ)": -8.0, "rev-vdW-DF2": -6.0, "RPBE": -8.4, "ωB97M-V": -7.4}, "spread_in_decades": 2.0}, {"celsius": 300, "log10_per_second": {"r²SCAN+rVV10": -3.8, "HSE06-D3(BJ)": -4.6, "rev-vdW-DF2": -2.8, "RPBE": -4.9, "ωB97M-V": -4.1}, "spread_in_decades": 1.8}, {"celsius": 400, "log10_per_second": {"r²SCAN+rVV10": -1.5, "HSE06-D3(BJ)": -2.1, "rev-vdW-DF2": -0.7, "RPBE": -2.4, "ωB97M-V": -1.7}, "spread_in_decades": 1.4}]}, {"of": "Backwards from the path's end over the saddle. The molecule can desorb instead, so this doesn't rank gases by how readily they react.", "rates": [{"celsius": 100, "log10_per_second": {"r²SCAN+rVV10": -7.4, "HSE06-D3(BJ)": -8.2, "rev-vdW-DF2": -6.2, "RPBE": null, "ωB97M-V": -9.2}, "spread_in_decades": 3.0}, {"celsius": 200, "log10_per_second": {"r²SCAN+rVV10": -3.5, "HSE06-D3(BJ)": -4.1, "rev-vdW-DF2": -2.6, "RPBE": null, "ωB97M-V": -4.9}, "spread_in_decades": 2.3}, {"celsius": 300, "log10_per_second": {"r²SCAN+rVV10": -1.0, "HSE06-D3(BJ)": -1.5, "rev-vdW-DF2": -0.2, "RPBE": null, "ωB97M-V": -2.1}, "spread_in_decades": 1.9}, {"celsius": 400, "log10_per_second": {"r²SCAN+rVV10": 0.8, "HSE06-D3(BJ)": 0.3, "rev-vdW-DF2": 1.4, "RPBE": null, "ωB97M-V": -0.2}, "spread_in_decades": 1.6}]}]}, "notes": ["A separate search over sites and conformers found no product of this equation alone that lies more than 0.05 eV below this path's."], "states": {"about": "All of these are r²SCAN+rVV10's, unless a key names another method. An atom's number is its place in the cell, and a bonded neighbour is any atom within about 1.3 times the sum of the covalent radii, which at a saddle can be a mere contact. Energies count from the surface before the step, with any arriving gas far away. An imaginary wavenumber is from DFT's curvature along a direction that the optimiser's model gave, so its size is a lower limit. Stiff vibrations are the harmonic ones above 1300 cm⁻¹, of the atoms around the reacting bonds alone. A slab's gap and edges are those of the whole thin slab at its k-points, surface states and underside included, so they aren't the material's own. Where a molecule has no bound empty level, its LUMO is a state of its box. The dipole is the whole cell's, and is positive where its positive end is on top.", "in_order": [{"state": "the surface before the step", "is": "a minimum", "energy_eV": 0.0, "lengths_Å": {"H93–Cl103": 5.35, "W101–O92": 4.37, "O92–H93": 0.96, "W101–Cl103": 2.3}, "stiff_vibrations_per_cm": [3726], "bonded_neighbours_Å": {"O92": "H93 0.96, Si71 1.61", "H93": "O92 0.96", "W101": "O100 1.85, Cl106 2.29, Cl102 2.29, Cl103 2.30, Cl105 2.31, Cl104 2.33", "Cl103": "W101 2.30"}, "bader_charges_e": {"O92": -1.45, "H93": 0.62, "W101": 2.69, "Cl103": -0.43}, "gap_eV": {"r²SCAN+rVV10": 2.31, "HSE06-D3(BJ)": 3.14}, "band_edges_from_the_vacuum_eV": {"r²SCAN+rVV10": {"highest_filled": -8.29, "lowest_empty": -5.99}, "HSE06-D3(BJ)": {"highest_filled": -8.92, "lowest_empty": -5.79}}, "dipole_e_Å": -0.63}, {"state": "the path's start", "is": "a minimum", "energy_eV": 0.0, "lengths_Å": {"H93–Cl103": 2.22, "W101–O92": 4.39, "O92–H93": 0.97, "W101–Cl103": 2.36}}, {"state": "the saddle", "is": "a saddle", "energy_eV": 1.86, "lengths_Å": {"H93–Cl103": 1.72, "W101–O92": 2.29, "O92–H93": 1.06, "W101–Cl103": 3.34}, "angles_deg": {"O92–H93–Cl103": 159, "W101–Cl103–H93": 50, "H93–O92–W101": 95, "Cl103–W101–O92": 54}, "imaginary_wavenumber_per_cm": 84, "stiff_vibrations_per_cm": [2068], "bonded_neighbours_Å": {"O92": "H93 1.06, Si71 1.67, W101 2.29", "H93": "O92 1.06", "W101": "O100 1.84, O92 2.29, Cl102 2.26, Cl106 2.28, Cl105 2.30, Cl104 2.30", "Cl103": "none"}, "bader_charges_e": {"O92": -1.45, "H93": 0.6, "W101": 2.69, "Cl103": -0.64}, "gap_eV": {"r²SCAN+rVV10": 1.38, "HSE06-D3(BJ)": 2.13}, "dipole_e_Å": -0.79}, {"state": "the path's end", "is": "a minimum", "energy_eV": 0.51, "lengths_Å": {"H93–Cl103": 1.29, "W101–O92": 1.88, "O92–H93": 2.9, "W101–Cl103": 4.48}, "stiff_vibrations_per_cm": [2756], "bonded_neighbours_Å": {"O92": "Si71 1.65, W101 1.88", "H93": "Cl103 1.29", "W101": "O100 1.86, O92 1.88, Cl104 2.30, Cl106 2.30, Cl105 2.32, Cl102 2.34", "Cl103": "H93 1.29"}, "bader_charges_e": {"O92": -1.33, "H93": 0.33, "W101": 2.83, "Cl103": -0.34}, "gap_eV": {"r²SCAN+rVV10": 2.46, "HSE06-D3(BJ)": 3.33}, "dipole_e_Å": -0.73}, {"state": "the surface after the step", "is": "a minimum", "lengths_Å": {"W101–O92": 1.89}, "bonded_neighbours_Å": {"O92": "Si71 1.64, W101 1.89", "W101": "O100 1.87, O92 1.89, Cl104 2.29, Cl102 2.30, Cl106 2.31, Cl105 2.35"}, "bader_charges_e": {"O92": -1.34, "W101": 2.83}, "gap_eV": {"r²SCAN+rVV10": 2.4, "HSE06-D3(BJ)": 3.28}, "band_edges_from_the_vacuum_eV": {"r²SCAN+rVV10": {"highest_filled": -8.08, "lowest_empty": -5.68}, "HSE06-D3(BJ)": {"highest_filled": -8.74, "lowest_empty": -5.47}}, "dipole_e_Å": -0.74}, {"state": "the leaving gas", "is": "a molecule of HCl", "lengths_Å": {"H93–Cl103": 1.28}, "stiff_vibrations_per_cm": [2973], "bonded_neighbours_Å": {"H93": "Cl103 1.28", "Cl103": "H93 1.28"}, "bader_charges_e": {"H93": 0.29, "Cl103": -0.29}, "homo_lumo_gap_eV": {"r²SCAN+rVV10": 7.78, "HSE06-D3(BJ)": 8.29}}]}, "structures": {"about": "Positions in Å of the reacting groups and the atoms that hold them, with the vacuum along +z. The slab is periodic in its plane, so two bonded atoms may be printed a cell apart. The minima and saddles are r²SCAN+rVV10's.", "the path's start": "Si71 10.28 0.69 14.48; O92 11.21 0.67 15.79; H93 11.26 1.43 16.37; O100 12.26 5.14 15.64; W101 13.28 4.36 16.96; Cl102 14.41 3.37 18.69; Cl103 11.33 3.23 17.68; Cl104 13.79 2.59 15.60; Cl105 12.72 6.09 18.37; Cl106 15.16 5.45 16.29", "the saddle": "Si71 10.30 1.07 14.55; O92 11.03 1.77 15.89; H93 10.32 1.97 16.66; O100 11.89 4.56 15.42; W101 12.56 3.32 16.60; Cl102 12.75 1.78 18.25; Cl103 9.51 2.84 17.90; Cl104 13.68 2.00 15.08; Cl105 12.10 4.86 18.25; Cl106 14.64 4.23 16.75", "the path's end": "Si71 10.30 1.01 14.52; O92 11.13 1.74 15.74; H93 10.02 0.92 18.29; O100 11.90 4.56 15.43; W101 12.08 3.12 16.59; Cl102 12.32 1.59 18.35; Cl103 8.80 0.50 18.16; Cl104 13.95 2.36 15.50; Cl105 10.13 3.86 17.60; Cl106 13.40 4.48 17.90"}, "notes_on_the_results": {"doubts": ["The step draws O100 and O92, which are to hold W101, from 4.6 to 2.9 Å apart. Its energies include any strain of that, and may be far lower at a closer pair."]}, "run_times": ["search for the lowest product with the learned potential PET-MAD and D3(BJ), 2 runs (106 to 108 atoms): 494 to 540 s each on 16 vCPUs (AMD EPYC, Intel Xeon).", "first guesses at the step's saddles with the learned potential PET-MAD and D3(BJ), 2 runs (106 to 108 atoms): 310 to 327 s each on 16 vCPUs (Intel Xeon).", "relaxations with a learned potential, and not DFT, 2 runs (104 to 106 atoms): 28 to 55 s each on one shared H100.", "checks of the proposed structures with the learned potential PET-MAD and D3(BJ), 3 runs (106 to 108 atoms): 44 to 185 s each on 8 vCPUs (AMD EPYC).", "r²SCAN+rVV10 relaxation in our DFT code, with the learned potential PET-MAD choosing the steps, 10 runs (101 to 106 atoms): 30 to 130 s each on 16 vCPUs (AMD EPYC, Intel Xeon).", "r²SCAN+rVV10 single point in our DFT code, with a search for lower electronic states, 13 runs (101 to 106 atoms): 40 to 202 s each on 16 vCPUs (AMD EPYC, AMD EPYC 9755, Intel Xeon).", "r²SCAN+rVV10 relaxation of a molecule in our DFT code, with the learned potential PET-MAD choosing the steps, 2 runs (2 to 7 atoms): 34 to 40 s each on 8 vCPUs (Intel Xeon).", "r²SCAN+rVV10 single point of a molecule in our DFT code, with a search for lower electronic states, 2 runs (2 to 7 atoms): 36 to 82 s each on 8 vCPUs (Intel Xeon).", "search for the step's paths with the learned potential PET-MAD and D3(BJ) (106 atoms): 3,030 s on 16 vCPUs (AMD EPYC).", "searches for saddles and their ends with a learned potential, and not DFT, 3 runs (106 atoms): 21 to 101 s each on one shared H100.", "turning groups about their bonds, with no energies: 3 s on 4 vCPUs (AMD EPYC).", "r²SCAN+rVV10 search for saddles and their ends in our DFT code, with the learned potential PET-MAD choosing the steps (106 atoms): 1,902 s on 16 vCPUs (Intel Xeon).", "rev-vdW-DF2 single point of a molecule in our DFT code, with a search for lower electronic states (2 atoms): 47 s on 8 vCPUs (Intel Xeon).", "RPBE single point of a molecule in our DFT code, with a search for lower electronic states (2 atoms): 12 s on 8 vCPUs (Intel Xeon).", "HSE06-D3(BJ) single point of a molecule in our DFT code, with a search for lower electronic states (2 atoms): 22 s on 8 vCPUs (Intel Xeon).", "ωB97M-V single point of a molecule in our DFT code, with a search for lower electronic states (2 atoms): 69 s on 8 vCPUs (Intel Xeon).", "rev-vdW-DF2 single point in our DFT code, with a search for lower electronic states (106 atoms): 35 s on 16 vCPUs (AMD EPYC).", "RPBE single point in our DFT code, with a search for lower electronic states (106 atoms): 39 s on 16 vCPUs (Intel Xeon).", "HSE06-D3(BJ) single point in our DFT code, with a search for lower electronic states (106 atoms): 16 s on one H100.", "ωB97M-V single point in our DFT code, with a search for lower electronic states (106 atoms): 29 s on one H100.", "rev-vdW-DF2 single points on 3 structures in our DFT code, with a search for lower electronic states (106 atoms): 113 s on 16 vCPUs (AMD EPYC).", "RPBE single points on 3 structures in our DFT code, with a search for lower electronic states (106 atoms): 76 s on 16 vCPUs (AMD EPYC).", "HSE06-D3(BJ) single points on 3 structures in our DFT code, with a search for lower electronic states (106 atoms): 40 s on one H100.", "ωB97M-V single points on 3 structures in our DFT code, with a search for lower electronic states (106 atoms): 89 s on one H100.", "r²SCAN+rVV10 force constants by finite differences in our DFT code, 4 runs (104 to 106 atoms): 339 to 785 s each on 16 vCPUs (AMD EPYC, Intel Xeon).", "r²SCAN+rVV10 force constants by finite differences in our DFT code (2 atoms): 90 s on 8 vCPUs (Intel Xeon)."]}